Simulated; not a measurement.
{"formula": "Sr2MnZn3Ge4", "space_group": "P-4m2", "property": "relaxed structure and formation energy", "method": {"name": "r²SCAN", "program": "dft", "known_error": "On magnetic metals in our tests, it missed measured formation enthalpies by 0.08 eV per atom and volumes by 2% on average. Its competing phases and elements may have used any of our builds. Put on one zero, their energies agreed within 0.13 meV per atom in nine of ten, but about one magnetic run in fifty ended in another state."}, "notes": ["A learned potential took the relaxation's first steps, and DFT finished it. No distortion of lower symmetry was looked for, except any that an order of spins or orbitals brings, so the crystal may be unstable against one.", "The hull is built from a list of measured and predicted phases of these elements, in the same method. Most of those were relaxed by a learned potential and then loosely by DFT, which in a few left the potential's cell as it was.", "In our tests the cohesive energies of 22 transition metals missed by 0.4 eV per atom on average, and a compound carries its elements' errors in proportion.", "The states at the Fermi level are averaged over about 0.1 eV.", "A label such as Zn1 counts that element's sites, in the structure's order.", "Our list of phases has no other structure of this formula, so none was compared.", "r²SCAN can give a metal moments that are too large, or that the real one lacks, and can choose the wrong order."], "values": {"formation_energy_eV_per_atom": -0.438, "energy_above_hull_meV_per_atom": 9, "cohesive_energy_eV_per_atom": 3.11, "band_gap_eV": 0.0, "states_at_fermi_level_per_eV_per_atom": 0.15, "unenhanced_sommerfeld_coefficient_mJ_per_K2_per_mol_of_atoms": 0.36, "density_g_per_cm3": 5.84, "volume_Å3_per_atom": 20.38, "magnetic_order": "antiferromagnetic", "kind_of_order_is_decided_in_this_method": true, "net_moment_μB_per_formula_unit": 0.0, "dimensions_of_bonding": 3, "is_polar": false, "nearest_neighbours_Å": {"Zn–Ge": 2.51, "Mn–Ge": 2.61, "Sr–Zn": 3.32}, "neighbours": {"Sr": "6 Zn (4 at 3.32 and 2 at 3.49 Å), 8 Ge (4 at 3.36 and 4 at 3.40 Å) and 2 Mn at 3.49 Å", "Mn": "4 Ge at 2.61 Å, 4 Zn at 3.09 Å and 4 Sr at 3.49 Å", "Zn1": "4 Ge at 2.61 Å, 4 Mn at 3.09 Å and 4 Sr at 3.49 Å", "Zn2": "5 Ge (1 at 2.51 and 4 at 2.59 Å) and 4 Sr at 3.32 Å", "Ge1 and Ge2": "4 Zn at 2.59 Å, 4 Ge at 3.09 Å and 4 Sr at 3.40 Å [distorted cuboctahedron]", "Ge3": "3 Zn (1 at 2.51 and 2 at 2.61 Å), 2 Mn at 2.61 Å and 4 Sr at 3.36 Å"}, "lowest_mixture_of_other_formulas": [{"formula": "SrZn2Ge2", "space_group": "P4/nmm", "share_of_atoms": 0.75, "formation_energy_eV_per_atom": -0.422, "structure_is_by_analogy": true}, {"formula": "SrMn2Ge2", "space_group": "I4/mmm", "share_of_atoms": 0.25, "formation_energy_eV_per_atom": -0.521, "structure_is_from": "the Materials Project"}], "energy_above_that_mixture_meV_per_atom": 9}, "structure": {"cell": {"a": 4.373, "c": 10.657}, "sites": [["Sr", "2g", 0, 0.5, 0.2557], ["Mn", "1a", 0, 0, 0], ["Zn", "1b", 0.5, 0.5, 0], ["Zn", "2g", 0, 0.5, 0.6311], ["Ge", "1c", 0.5, 0.5, 0.5], ["Ge", "1d", 0, 0, 0.5], ["Ge", "2g", 0, 0.5, 0.8666]], "relaxed_in": "r²SCAN", "before_relaxation": {"source": "a calculated one from the Alexandria database", "space_group": "P-4m2", "cell": {"a": 4.39, "c": 10.758}, "sites": [["Sr", "2g", 0, 0.5, 0.2515], ["Mn", "1a", 0, 0, 0], ["Zn", "1b", 0.5, 0.5, 0], ["Zn", "2g", 0, 0.5, 0.6343], ["Ge", "1c", 0.5, 0.5, 0.5], ["Ge", "1d", 0, 0, 0.5], ["Ge", "2g", 0, 0.5, 0.8699]]}}, "notes_on_the_results": {"notes": ["The formation energy is relative to fcc Sr (ferromagnetic in r²SCAN, unlike the real metal; the moments lower that metal by about 8 meV per Sr atom), antiferromagnetic δ-Mn (lower in r²SCAN than its usual form), hcp Zn and diamond Ge.", "Its electrons could fill whole bands, but these overlap the next by at least 1.07 eV."]}, "run_times": {"relaxation_and_ground_state": ["The learned potential PET-OMat, first guess at the structure, which DFT may not use (10 atoms): 8 s on 4 vCPUs (Intel Xeon).", "r²SCAN single point, 2 runs (10 atoms, spin-polarised): 15 s (64 k-points) and 26 s (256 k-points, light settings) on 4 vCPUs (AMD EPYC).", "r²SCAN single point, 10 runs (spin-polarised): from 11 s (20 atoms, 128 k-points, light settings) to 44 s (40 atoms, 64 k-points, light settings) on 16 vCPUs (AMD EPYC), summing to 3.5 min.", "r²SCAN relaxation, 3 runs (spin-polarised): from 17 s (10 atoms, 196 k-points, 5 steps) to 41 s (20 atoms, 100 k-points, 5 steps) on 16 vCPUs (AMD EPYC), summing to 87 s.", "r²SCAN single point with band energies (20 atoms, 256 k-points, bands at 75 k-points, spin-polarised): 42 s on 16 vCPUs (AMD EPYC).", "Together these used 94 vCPU-minutes."]}}